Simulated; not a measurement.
{"formula": "Ti6Sn2Sb", "space_group": "P-62m", "property": "optical response and colour of a metal", "method": {"name": "r²SCAN", "program": "dft", "known_error": "In our tests on 21 metals, its reflectance near 633 nm missed the measured one by 4 percentage points in the median, but by 19 to 28 in copper, TiN and AuAl₂, and in an earlier test by 38 in VN."}, "notes": ["The spectrum is that of independent particles, without local fields or spin–orbit coupling. The free electrons' damping isn't calculated, but taken as 0.1 eV. The transitions between bands are smeared by 0.1 eV, and their lifetimes, which would smooth peaks and dips, are left out.", "A reflectance is a flat surface's at normal incidence, and the colour is that of its mirror reflection in daylight. They and ε are means over polarisations. The film is free-standing and has that mean ε, and the sunlight is AM1.5G. The sphere is far smaller than the wavelength, and a value for a range is a mean over photon energy. The dip is the lowest clear local minimum from 390 to 750 nm, and its place is only rough.", "The lowest plasmon is taken as the first energy at which ε₁ rises through zero with an ε₂ under 2, or under 5 if that zero is sharp. The strongest peak of energy loss can lie far higher. Over 8 eV ε₁ often grazes zero, so the plasmon can be many eV wide, and another zero could have counted. Its energy hasn't been tested against measurement."], "values": {"unscreened_plasma_energy_of_free_electrons_eV": 1.97, "least_unscreened_plasma_energy_over_polarisations_eV": 1.28, "polarisation_of_plasmon_and_onset": "along c", "lowest_plasmon_eV": 16.59, "interband_onset_eV": null, "reflectance_percent": {"450 nm": 50, "550 nm": 45, "633 nm": 48, "650 nm": 51}, "permittivity_at_633_nm": {"ε1": -0.72, "ε2": 13}, "dip_in_reflectance": {"wavelength_nm": 590, "reflectance_percent": 43}, "interband_ε2": {"0.5 eV": 63, "0.75 eV": 38, "1 eV": 45, "1.25 eV": 39, "1.5 eV": 27, "2 eV": 12, "3 eV": 13, "5 eV": 10}, "plasmonic_quality_−ε1/ε2_at_633_nm": 0.06, "colour_CIELAB": {"L*": 73, "a*": 2, "b*": -5, "C*": 6}, "sunlight_absorbed_by_an_opaque_piece_percent": 45, "daylight_through_a_10_nm_film_percent": 30, "width_of_hyperbolic_range_eV": 0.0, "absorption_of_a_small_sphere_in_water_um2_per_um3": {"400 to 700 nm": 17, "700 to 1350 nm": 4.8}, "mean_interband_ε2_from_800_to_2500_nm": 40}, "structure": {"cell": {"a": 7.312, "c": 3.69}, "sites": [["Ti", "3f", 0.2623, 0, 0], ["Ti", "3g", 0.6016, 0, 0.5], ["Sn", "2c", "1/3", "2/3", 0], ["Sb", "1b", 0, 0, 0.5]], "relaxed_in": "r²SCAN", "starting_structure": "a calculated one from the Alexandria database"}, "ground_state": {"method": "r²SCAN", "program": "dft", "energy_above_hull_meV_per_atom": 66, "magnetic_order": "none"}, "notes_on_the_results": {"notes": ["The free electrons' plasma energy is 1.97 eV (1.3 across c and 2.9 along c). The plasmon is given for light polarised along c, where the crystal conducts best. That polarisation's ε₁ first rises through zero at 0.36 eV, but with an ε₂ of 64 that is too damped to count as a plasmon. The lowest zero that is sharp, or has little loss, is the plasmon at 16.59 eV.", "Up to 8 eV, the mean ε₂ of the transitions between bands has local peaks of 18 at 2.5 eV and 12 at 4.7 eV. For light polarised along c, the ε₂ of the transitions between bands is already over 1 at 0.3 eV, the lowest energy that is looked at, so no onset is given. A clear window, in which it stays under 1 just above the plasmon, is looked for only where the plasmon lies under 5 eV.", "At 633 nm, by axis, ε is −1.5 + 12i across c and 0.83 + 15i along c.", "Between 0.5 and 5 eV, a small sphere of it in water absorbs with its most prominent peak at 3.88 eV, where its cross-section for each volume is 38 μm² per μm³ and ε is 1.3 + 7.7i for the polarisation that absorbs most. By 5 eV that cross-section has risen further, to 48. The sphere's plasmon needs ε₁ near −3.5 and a small ε₂.", "From 5.90 eV to 6.64 eV, ε₁ is negative for one polarisation and positive for another, and that is the widest of several such stretches. But to count as hyperbolic it has to be larger in size than ε₂ in both, and no such range is 0.05 eV wide. Within that stretch it comes nearest at 6.04 eV, where ε is −0.79 + 6.3i across c and 0.86 + 8.0i along c."]}, "run_times": {"this_property": ["r²SCAN single point with independent-particle optics (9 atoms, 432 k-points, 138 bands, k·p interpolation between the k-points): 84 s on 4 vCPUs (AMD EPYC)."]}}